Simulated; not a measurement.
{"material": "amorphous Ta₅₆Nb₄₄ oxide", "nominal_atomic_percent": {"Nb": 12.57, "O": 71.43, "Ta": 16.0}, "how_its_cells_were_made": "The learned potential PET-MAD-S 1.6 cooled 6 melts of about 98 atoms (starting temperature 3900 to 4200 K) at 86 to 93 K/ps, with its pressure corrected to DFT's, to 45% of their starting temperature, and then to 300 K in a few ps. VASP, in r²SCAN+rVV10 without spin, then relaxed each glass's atoms and volume at 0 K. Springs kept the hot anions from pairing. So fast a quench leaves more disorder than a real glass has, and the composition may really crystallise or unmix.", "cell": "Number 3 of 6. One cell's values scatter about the glass's.", "atoms_in_the_cell": {"Nb": 12, "O": 70, "Ta": 16}, "structure": {"method": "A learned potential's quench, last relaxed in r²SCAN+rVV10 by our DFT code.", "cubic_cell_side_angstrom": 11.039, "positions_angstrom": {"Nb": [[2.89, 8.56, 6.51], [6.36, 6.0, 5.19], [8.39, 10.16, 9.55], [3.81, 4.21, 1.47], [10.95, 10.17, 7.55], [9.69, 5.87, 5.47], [8.56, 4.64, 8.81], [3.84, 10.92, 2.75], [9.99, 2.08, 0.95], [1.94, 5.68, 10.08], [0.26, 5.28, 2.27], [1.39, 8.74, 3.1]], "O": [[7.9, 2.15, 6.49], [1.98, 10.81, 3.33], [4.4, 9.49, 5.76], [9.2, 9.59, 7.74], [0.55, 5.58, 5.81], [5.5, 9.88, 2.24], [7.83, 0.74, 8.91], [1.04, 2.01, 4.65], [1.19, 6.98, 2.81], [0.83, 9.09, 1.17], [9.82, 3.33, 8.84], [0.96, 7.28, 9.76], [8.76, 0.11, 0.37], [4.27, 8.23, 0.26], [8.9, 2.77, 2.81], [0.05, 1.72, 10.59], [5.21, 1.96, 9.31], [2.07, 5.33, 0.86], [7.83, 5.13, 1.9], [10.76, 3.8, 1.18], [0.25, 10.55, 5.8], [1.89, 8.51, 4.97], [10.41, 6.63, 0.85], [6.86, 9.26, 8.51], [1.59, 9.23, 7.74], [4.33, 8.53, 8.16], [3.27, 6.77, 6.72], [10.17, 7.76, 5.34], [4.48, 1.01, 4.08], [7.54, 9.52, 5.41], [10.68, 9.54, 3.58], [9.47, 1.09, 4.66], [10.78, 0.92, 7.99], [7.03, 3.67, 8.58], [1.13, 3.16, 7.16], [1.37, 4.38, 3.43], [5.86, 7.02, 9.42], [6.61, 7.51, 1.18], [8.28, 2.83, 0.35], [8.41, 5.69, 10.33], [3.64, 0.71, 1.13], [3.12, 3.67, 5.4], [8.17, 10.24, 3.03], [1.03, 4.25, 9.53], [5.68, 5.19, 6.9], [8.02, 7.02, 4.84], [5.32, 2.56, 6.4], [3.55, 5.63, 9.21], [9.06, 5.72, 7.34], [2.27, 1.52, 9.12], [6.71, 9.87, 10.82], [6.54, 1.35, 1.65], [5.62, 3.96, 1.09], [6.66, 2.76, 3.86], [10.56, 9.86, 9.73], [5.65, 7.34, 3.87], [5.27, 4.78, 4.3], [10.77, 0.96, 2.24], [10.11, 3.7, 5.29], [8.89, 8.35, 10.8], [9.98, 5.55, 3.5], [3.35, 8.86, 2.73], [6.04, 7.48, 6.57], [7.87, 4.7, 5.16], [5.89, 0.2, 7.19], [3.7, 3.1, 2.87], [4.2, 6.07, 1.98], [8.83, 7.77, 2.55], [3.32, 3.12, 0.01], [4.21, 10.56, 9.84]], "Ta": [[8.52, 2.76, 4.8], [10.86, 8.35, 10.87], [7.24, 3.26, 1.87], [7.24, 10.71, 1.52], [0.57, 2.43, 8.79], [6.5, 1.9, 7.78], [4.85, 6.48, 7.95], [6.16, 9.45, 6.63], [8.32, 6.71, 0.98], [0.13, 0.52, 4.08], [8.89, 8.69, 4.16], [4.96, 7.74, 2.16], [1.23, 3.83, 5.37], [4.72, 2.93, 4.66], [5.23, 8.92, 9.89], [3.74, 1.34, 10.23]]}}, "density": {"method": "The volume that VASP's r²SCAN+rVV10 gave after the learned potential's quench.", "known_error": "It was 4% from the measured density (root mean square) in 45 oxide glasses and dense films.", "g_per_cm3": 6.33}, "thermal_conductivity": {"method": "Calculated by the harmonic theory of Allen and Feldman, in r²SCAN+rVV10 without spin, by our plane-wave PAW DFT code. That relaxed the cell's atoms again at its volume, to 0.003 eV/Å, and found its force constants by perturbation theory, at 500 eV and Γ. They were interpolated to 4×4×4 wavevectors, with the long-ranged forces of the Born charges. A mode's diffusivity sums its couplings to the others by the heat flux, and we gave that sum's delta function a Gaussian's standard deviation of 1.1 meV, which is four spacings of the lower half of the modes. The modes have Bose–Einstein statistics, and the structure is frozen at every temperature. Anharmonicity, the long free paths of sound waves, any electrons' heat and a film's interfaces are left out.", "known_error": "It usually reads low, and it failed its check on films. For about 55 bulk oxide glasses at room temperature, it gave a median 0.8 of the measured value, and 0.65 to 1.1 for eight in ten. About a quarter of those were measured as diffusivities, which we multiplied by our own heat capacities. For 19 oxide and nitride films the median was 0.8 too, but that range was 0.5 to 1.6, and it predicted the changes between one laboratory's films no better than assuming none. In–Zn and In–Ga–Zn oxides read 0.45 to 0.75, and no oxide of Hf or Zr could be checked. Other temperatures are nearly unchecked, and the cold values can be much lower still, as Si₃N₄'s was at 100 K.", "at_300_k_w_per_m_k": 0.784, "along_x_y_and_z_at_300_k_w_per_m_k": [0.752, 0.83, 0.77], "by_temperature_w_per_m_k": {"100 K": 0.405, "150 K": 0.554, "200 K": 0.657, "250 K": 0.731, "300 K": 0.784, "400 K": 0.854, "500 K": 0.894, "600 K": 0.919}}, "dielectric_response": {"method": "Perturbation theory in r²SCAN+rVV10 by our DFT code, on a shifted 2×2×2 mesh, with the ions' part from the harmonic modes at Γ. One soft mode can dominate that part in a cell.", "known_error": "These weren't themselves checked against measurements. In 356 oxide cells both constants were a median 2% above those of a method in VASP, whose static constant erred by about 25% against measured oxides. That one was 1.6 to 1.8 times too high for five of nine films with much La or Zr, and only 0.4 to 0.6 of the four highest measured constants, those of Nb₂O₅, SrTa₂O₆, LaLuO₃ and a bismuth borate.", "electronic_dielectric_constant": 4.64, "static_dielectric_constant": 25.6, "mean_born_charges_e": {"Nb": 6.14, "O": -2.63, "Ta": 6.89}}, "run_times": ["r²SCAN+rVV10 relaxation, perturbation theory with a field and Allen–Feldman sums in our DFT code (98 atoms): 571 s on 16 vCPUs (AMD EPYC)."]}